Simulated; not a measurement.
{"formula": "Sr2Ir4SnSb3", "space_group": "P-4m2", "property": "electric field gradients and quadrupole couplings", "method": {"name": "r²SCAN", "program": "dft", "known_error": "These runs use's own PAW data, which differ from the ground state's."}, "notes": ["The gradients are for atoms at rest. Vzz is the tensor's principal value of largest size. A coupling is the size of eQVzz/h, for the isotope's tabulated quadrupole moment Q (Stone, IAEA, INDC(NDS)-0833, 2021). A site's number counts its element's sites in the structure's order.", "Spin–orbit coupling is left out, which can move the gradients at and beside Ir, Sn and Sb. In our tests it moved some heavy elements' by next to nothing, and Bi's in Bi₂Se₃ by over half."], "caution": "Some of these results are doubtful; see the notes after them.", "values": {"sites": {"Sr": {"Vzz_1e21_V_per_m2": 2.22, "asymmetry": 0.38, "isotope": "87Sr", "quadrupole_coupling_size_MHz": 16.3, "highest_NQR_line_MHz": 2.69}, "Ir1": {"Vzz_1e21_V_per_m2": -8.16, "asymmetry": 0.0, "Vzz_axis": "along c", "isotope": "191Ir", "quadrupole_coupling_size_MHz": 161, "highest_NQR_line_MHz": 80.5}, "Ir2": {"Vzz_1e21_V_per_m2": -6.57, "asymmetry": 0.0, "Vzz_axis": "along c", "isotope": "191Ir", "quadrupole_coupling_size_MHz": 130, "highest_NQR_line_MHz": 64.8}, "Ir3": {"Vzz_1e21_V_per_m2": 10.0, "asymmetry": 0.26, "Vzz_axis": "at right angles to c", "isotope": "191Ir", "quadrupole_coupling_size_MHz": 198, "highest_NQR_line_MHz": 100}, "Sn": {"Vzz_1e21_V_per_m2": -12.6, "asymmetry": 0.0}, "Sb1": {"Vzz_1e21_V_per_m2": -10.7, "asymmetry": 0.0, "isotope": "121Sb", "quadrupole_coupling_size_MHz": 141, "highest_NQR_line_MHz": 42.3}, "Sb2": {"Vzz_1e21_V_per_m2": -7.84, "asymmetry": 0.24, "isotope": "121Sb", "quadrupole_coupling_size_MHz": 103, "highest_NQR_line_MHz": 30.5}}}, "structure": {"cell": {"a": 4.481, "c": 10.921}, "sites": [["Sr", "2g", 0, 0.5, 0.2498], ["Ir", "1a", 0, 0, 0], ["Ir", "1b", 0.5, 0.5, 0], ["Ir", "2g", 0, 0.5, 0.6293], ["Sn", "1c", 0.5, 0.5, 0.5], ["Sb", "1d", 0, 0, 0.5], ["Sb", "2g", 0, 0.5, 0.867]], "relaxed_in": "r²SCAN", "starting_structure": "a calculated one from the Alexandria database"}, "ground_state": {"method": "r²SCAN", "program": "dft", "energy_above_hull_meV_per_atom": 16, "magnetic_order": "none"}, "notes_on_the_results": {"notes": ["By Löwdin's projections in the DFT code, Ir1's d orbitals hold 8.21 electrons, and dxy + dx²−y² − (dxz + dyz)/2 − dz² is −0.20, with z along the axis of Vzz; Ir2's d orbitals hold 8.21 electrons, and dxy + dx²−y² − (dxz + dyz)/2 − dz² is −0.17, with z along the axis of Vzz; Ir3's d orbitals hold 8.29 electrons, and dxy + dx²−y² − (dxz + dyz)/2 − dz² is +0.04, with z along the axis of Vzz. These counts move charge from anions to cations, so they compare only between sites with like neighbours, and to about 0.03 electron. A positive imbalance makes Vzz more positive, but uneven p orbitals, which aren't counted, often outweigh it.", "The gradient at Ir1, Ir2 and Ir3 is less sure than the known error says.", "At Sr, Sn, Sb1 and Sb2, a coarser mesh of k-points may change the gradient by up to a quarter, or by 0.04 × 10²¹ V/m² where it is small."]}, "run_times": {"this_property": ["r²SCAN single point with electric field gradients (10 atoms, 1,800 k-points): 3.7 min on 4 vCPUs (Intel Xeon).", "r²SCAN single point with electric field gradients on a coarser k-mesh as a check (10 atoms, 784 k-points): 56 s on 4 vCPUs (Intel Xeon).", "r²SCAN single point (10 atoms, 384 k-points): 39 s on 4 vCPUs (AMD EPYC).", "Together these used 21 vCPU-minutes."]}}